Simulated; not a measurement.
{"formula": "C18H46Cl2N2O2Si2", "space_group": "P-1", "property": "Bader charges", "method": {"name": "r²SCAN+rVV10, with Bader's analysis of the density", "program": "our DFT code", "known_error": "In our tests on over 100 crystals, our DFT code's and VASP's mean charges of an element differed by 0.01 e in the median, and by about 0.3 e at most, in perchlorates, where our DFT code's match a calculation with all the electrons."}, "notes": ["Sites are numbered by element in the order of the structure's list, and are given only where an element's atoms differ by 0.05 e or more.", "A Bader charge is not an oxidation state: in a salt it's usually smaller, and in an alloy it also counts how the atoms share the space.", "Our own script averages the atoms' charges, and gives any maximum of the density on a bond between two like atoms of a non-metal or metalloid to those atoms.", "The remaining notes are on the crystal's structure and ground state.", "In a crystal of molecules, the gap in r²SCAN+rVV10 was typically 35 to 45% narrower than by G₀W₀ in our tests."], "values": {"mean_charges_e": {"N": -1.13, "H": 0.06, "Si": 3.01, "C": -0.13, "O": -1.41, "Cl": -0.78}, "charges_of_unlike_sites_e": {"H1": 0.08, "H2": 0.02, "H3": 0.02, "H4": 0.07, "H5": -0.01, "H6": 0.0, "H7": 0.0, "H8": 0.0, "H9": 0.48, "H10": 0.04, "H11": 0.08, "H12": 0.05, "H13": 0.01, "H14": 0.02, "H15": 0.01, "H16": 0.0, "H17": 0.49, "H18": -0.01, "H19": 0.0, "H20": 0.0, "H21": 0.04, "H22": 0.05, "H23": 0.03, "C1": 0.3, "C2": -0.8, "C3": -0.03, "C4": 0.3, "C5": -0.03, "C6": -0.63, "C7": 0.54, "C8": -0.03, "C9": -0.82}, "mean_basin_volumes_Å3": {"N": 10.0, "H": 6.7, "Si": 4.0, "C": 9.8, "O": 16.0, "Cl": 35.8}}, "structure": {"cell": {"a": 6.131, "b": 6.203, "c": 18.475, "alpha": 88.86, "beta": 88.02, "gamma": 62.12}, "sites": [["N", "2i", 0.1785, 0.2468, 0.4347], ["H", "2i", 0.0141, 0.7487, 0.6571], ["H", "2i", 0.0299, 0.2196, 0.6913], ["H", "2i", 0.0344, 0.3885, 0.7666], ["H", "2i", 0.0733, 0.6202, 0.4372], ["H", "2i", 0.0774, 0.9207, 0.8881], ["H", "2i", 0.0817, 0.6261, 0.0888], ["H", "2i", 0.1215, 0.0969, 0.0432], ["H", "2i", 0.1306, 0.1926, 0.1321], ["H", "2i", 0.1415, 0.1215, 0.4632], ["H", "2i", 0.1598, 0.0688, 0.772], ["H", "2i", 0.1756, 0.4547, 0.5622], ["H", "2i", 0.2185, 0.3448, 0.3283], ["H", "2i", 0.27, 0.646, 0.0174], ["H", "2i", 0.275, 0.6145, 0.7814], ["H", "2i", 0.3138, 0.8245, 0.3622], ["H", "2i", 0.2896, 0.4096, 0.8939], ["H", "2i", 0.3598, 0.2089, 0.4469], ["H", "2i", 0.4026, 0.4248, 0.086], ["H", "2i", 0.4, 0.097, 0.8744], ["H", "2i", 0.4319, 0.1886, 0.9619], ["H", "2i", 0.4344, 0.6052, 0.6993], ["H", "2i", 0.4561, 0.0804, 0.6515], ["H", "2i", 0.4999, 0.7177, 0.7777], ["Si", "2i", 0.2987, 0.7326, 0.2182], ["C", "2i", -0.0055, 0.503, 0.541], ["C", "2i", 0.0085, 0.2336, 0.7504], ["C", "2i", 0.1088, 0.0564, 0.1008], ["C", "2i", 0.1726, 0.2137, 0.3557], ["C", "2i", 0.2628, 0.6128, 0.0756], ["C", "2i", 0.3079, 0.7971, 0.1183], ["C", "2i", 0.3581, 0.957, 0.3335], ["C", "2i", 0.4387, 0.226, 0.9038], ["C", "2i", 0.4549, 0.5784, 0.7579], ["O", "2i", 0.3493, 0.9432, 0.2575], ["Cl", "2i", 0.294, 0.8378, 0.5522]], "relaxed_in": "r²SCAN+rVV10", "starting_structure": "a measured one from the Crystallography Open Database"}, "ground_state": {"method": "r²SCAN+rVV10", "program": "our DFT code", "energy_above_hull_meV_per_atom": 122, "magnetic_order": "none"}, "notes_on_the_results": {"notes": ["The remaining notes are on the crystal's structure and ground state.", "Its volume ends 6% smaller than in the measured structure from which it began. The calculation leaves out thermal and zero-point expansion."]}, "run_times": {"this_property": ["Our DFT code, r²SCAN+rVV10 single point with Bader charges (72 atoms, 60 k-points): 34 s on 16 vCPUs (AMD EPYC)."]}}